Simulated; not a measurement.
{"formula": "PdCrTiO6", "space_group": "P4_2nm", "property": "Bader charges", "method": {"name": "r²SCAN, with Bader's analysis of the density", "program": "our DFT code", "known_error": "In our tests on over 100 crystals, our DFT code's and VASP's mean charges of an element differed by 0.01 e in the median, and by about 0.3 e at most, in perchlorates, where our DFT code's match a calculation with all the electrons."}, "notes": ["A Bader charge is not an oxidation state: in a salt it's usually smaller, and in an alloy it also counts how the atoms share the space.", "Our own script averages the atoms' charges, and gives any maximum of the density on a bond between two like atoms of a non-metal or metalloid to those atoms.", "The remaining notes are on the crystal's structure and ground state.", "r²SCAN can choose the wrong magnetic order, or give one to a crystal that really has none."], "caution": "The crystal's structure or ground state is in some doubt; see the notes after the results.", "values": {"mean_charges_e": {"Pd": 1.58, "Cr": 2.1, "Ti": 2.37, "O": -1.01}, "mean_basin_volumes_Å3": {"Pd": 10.8, "Cr": 6.8, "Ti": 6.8, "O": 11.2}}, "structure": {"cell": {"a": 4.522, "c": 8.94}, "sites": [["Pd", "2a", 0, 0, 0], ["Cr", "2a", 0, 0, 0.3352], ["Ti", "2a", 0, 0, 0.6659], ["O", "4c", 0.1907, 0.1907, 0.4995], ["O", "4c", 0.1941, 0.1941, 0.1744], ["O", "4c", 0.2046, 0.2046, 0.829]], "relaxed_in": "r²SCAN", "starting_structure": "a calculated one from the Alexandria database"}, "ground_state": {"method": "r²SCAN", "program": "our DFT code", "energy_above_hull_meV_per_atom": 44, "magnetic_order": "antiferromagnetic"}, "notes_on_the_results": {"notes": ["The remaining notes are on the crystal's structure and ground state.", "In its magnetic order, a distortion strains the crystal by up to 0.4% and shifts atoms by up to 0.05 Å, which is averaged out in the structure that is given.", "Without a U, the gap in r²SCAN of a compound with moments on an open d shell can be several times too narrow."]}, "run_times": {"this_property": ["Our DFT code, r²SCAN single point with Bader charges (36 atoms, 96 k-points, spin-polarised): 62 s on 16 vCPUs (AMD EPYC)."]}}